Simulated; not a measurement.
{"formula": "ZnO", "space_group": "P6_3mc", "property": "Seebeck coefficient against doping and temperature", "of": {"carriers": "holes"}, "method": {"name": "Boltzmann equation at a constant relaxation time, on HSE06's bands with spin–orbit coupling, as our own script fitted them to its levels and r²SCAN's", "program": "The DFT code and BoltzTraP2 26.3.1", "known_error": "In our only tests with gaps over 1 eV in r²SCAN, on three oxides and TiCoSb, whose gaps reach 2.2 eV, it fell short of all 14 measured coefficients, typically by a third. Our checks add no k-points between the lines that a note describes, so a value can occasionally be off by several times what they show, above all where many bands cross near an edge, as in a supercell."}, "notes": ["Each mass is that of one parabolic band with as many holes and the same conductivity or Seebeck coefficient.", "The values without an axis are for grains of all orientations side by side.", "While one sign of carrier conducts, the coefficient depends on how the relaxation time changes with energy, and not on its length. The second set of values has scattering in proportion to the density of states, which in doped crystals missed measurements by more, nearly always falling short, and sometimes had the wrong sign.", "Doping only moves the Fermi level in the static crystal's bands, which is crude at 10²¹ per cm³. Phonon drag and polarons are left out, and whether the crystal can be so doped or so heated isn't calculated.", "The remaining notes are on the crystal's structure and ground state.", "A crystal with this formula and space group has been made, but this one began from another, predicted structure, and needn't have the same arrangement of atoms.", "The gap of an oxide of Zn, Cd, In or tetravalent Sn in r²SCAN is often half the real one."], "caution": "Some of these results are doubtful; see the notes after them.", "structure": {"cell": {"a": 3.226, "c": 10.473}, "sites": [["Zn", "2a", 0, 0, 0], ["Zn", "2b", "1/3", "2/3", 0.2502], ["O", "2a", 0, 0, 0.1887], ["O", "2b", "1/3", "2/3", 0.4385]], "relaxed_in": "r²SCAN", "starting_structure": "a calculated one from the Open Quantum Materials Database"}, "values": {"net_doping_per_cm3": [1e+18, 1e+19, 1e+20, 1e+21], "seebeck_coefficient_microvolt_per_K": {"300 K": [651, 453, 262, 100], "600 K": [744, 546, 349, 163], "900 K": [796, 598, 400, 209]}, "seebeck_coefficient_with_scattering_by_density_of_states_microvolt_per_K": {"300 K": [574, 378, 198, 70], "600 K": [686, 488, 294, 122], "900 K": [742, 544, 347, 162]}, "seebeck_coefficient_by_axis_microvolt_per_K": {"a": {"300 K": [647, 449, 259, 100], "600 K": [745, 547, 351, 167], "900 K": [800, 601, 404, 214]}, "c": {"300 K": [661, 463, 269, 98], "600 K": [742, 544, 346, 156], "900 K": [787, 589, 391, 198]}}, "conductivity_over_relaxation_time_1e18_per_ohm_m_s": {"300 K": [0.014, 0.14, 1.4, 14], "600 K": [0.014, 0.14, 1.4, 14], "900 K": [0.013, 0.13, 1.3, 13]}, "conductivity_over_relaxation_time_by_axis_1e18_per_ohm_m_s": {"a": {"300 K": [0.015, 0.15, 1.4, 14], "600 K": [0.014, 0.14, 1.4, 14], "900 K": [0.014, 0.14, 1.4, 14]}, "c": {"300 K": [0.012, 0.12, 1.3, 14], "600 K": [0.013, 0.13, 1.3, 13], "900 K": [0.012, 0.12, 1.2, 12]}}, "fermi_level_below_the_valence_band_top_eV": {"300 K": [-0.12, -0.06, 0.01, 0.11], "600 K": [-0.31, -0.19, -0.06, 0.09], "900 K": [-0.51, -0.33, -0.15, 0.05]}, "conductivity_mass_in_electron_masses": {"300 K": [2.0, 2.0, 2.0, 2.0], "600 K": [2.0, 2.0, 2.0, 2.1], "900 K": [2.1, 2.1, 2.1, 2.2]}, "seebeck_mass_in_electron_masses": {"300 K": [3.4, 3.4, 3.5, 3.6], "600 K": [3.5, 3.5, 3.5, 3.5], "900 K": [3.5, 3.5, 3.5, 3.5]}, "highest_power_factor_over_relaxation_time_1e10_W_per_m_K2_s": {"300 K": 15, "600 K": 36, "900 K": 57}, "doping_at_that_power_factor_per_cm3": {"300 K": 6e+20, "600 K": 1e+21, "900 K": 1e+21}, "seebeck_coefficient_at_that_power_factor_microvolt_per_K": {"300 K": 128, "600 K": 163, "900 K": 209}, "gap_of_these_bands_eV": 2.45}, "ground_state": {"method": "r²SCAN", "program": "dft", "energy_above_hull_meV_per_atom": 0, "magnetic_order": "none"}, "notes_on_the_results": {"notes": ["The bands are r²SCAN's, corrected by a fit to HSE06's own levels at 48 k-points. Near the edges the fit misses a point that is left out of it by about 5 meV, on average.", "The bands have a gap of 2.45 eV, against a gap of 1.16 eV in r²SCAN with spin–orbit coupling.", "Within 0.3 eV of their top, the valence bands have maxima at Γ (one valley), at Γ (one valley, 0.02 eV lower), at Γ (one valley, 0.04 eV lower) and at A (one valley, shared by 2 bands, 0.15 eV lower). Valleys with a barrier of under 15 meV between them count as one. Where two bands cross, the interpolation can make the crossing look like a valley.", "The sums count the calculated bands' states within 1.2 eV of the band edges, with BoltzTraP2's limit on the Fermi function's argument (fd._FD_XMAX) set to 60. For the second set, our script finds the mean squared velocity at each energy in bins of 0.005 meV, on up to eight randomly shifted k-meshes.", "BoltzTraP2 interpolated the bands from 183 k-points that symmetry leaves distinct, and misses further points near the edges by about 3 meV. The crystal's lattice planes lie up to 10.5 Å apart, so each k-point near a band edge was put on a line of 16 across the zone, at right angles to those planes. As a check, the sums were repeated with lines of half as many, and with a Fourier series that is smoother from one line to the next, each time with other random shifts. That changes the given tables of Seebeck coefficients and conductivities by 4% or less, with a coefficient's size taken as at least 86 μV/K and at most 500.", "The highest power factor is sought among the dopings of 10¹⁷ to 10²¹ per cm³ that give the coefficient the carriers' own sign, and leave the Fermi level within 0.5 eV of the gap. At 600 and 900 K it is still rising at one of those limits."]}, "run_times": {"this_property": ["r²SCAN+SOC single point with band energies, 2 runs (8 atoms, 147 k-points): 11 s (bands at 57 k-points) and 14 s (bands at 98 k-points) on 16 vCPUs.", "r²SCAN+SOC single point with band energies, 4 runs (8 atoms, 147 k-points): from 9 s (bands at 7 k-points) to 14 s (bands at 13 k-points) on 4 vCPUs (AMD EPYC), summing to 48 s.", "Gaussian-process model of a hybrid's correction to the bands, 3 runs: 1 s each on 4 vCPUs (AMD EPYC), summing to 3 s.", "HSE06+SOC single point with band energies, 2 runs (8 atoms, 72 k-points, light settings): 82 s (bands at 15 k-points) and 93 s (bands at 19 k-points) on 16 vCPUs (AMD EPYC).", "BoltzTraP2, band interpolation and Boltzmann transport, 3 runs (8 atoms, 24 bands): from 59 s (183 irreducible k-points) to 60 s (139 irreducible k-points) on 4 vCPUs (AMD EPYC), summing to 3.0 min.", "BoltzTraP2, band interpolation and search for valleys (8 atoms, 24 bands, 91 irreducible k-points): 9 s on 4 vCPUs (AMD EPYC).", "Together these used 69 vCPU-minutes."]}}